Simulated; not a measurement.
{"formula": "RuBrF4", "space_group": "P1", "property": "a calculation that gave no result", "of": {"calculation": "magnetocrystalline anisotropy", "settings": {"functional": "r2SCAN", "self-consistent": false}}, "method": {"name": "magnetocrystalline anisotropy, for the crystal as relaxed in r²SCAN+rVV10", "program": "dft"}, "notes": ["The remaining notes are on the crystal's structure and ground state.", "Without a U, the gap in r²SCAN+rVV10 of a compound with moments on an open d shell can be several times too narrow.", "r²SCAN+rVV10 can choose the wrong magnetic order, or give one to a crystal that really has none."], "caution": "The crystal's structure or ground state is in some doubt; see the notes after the results.", "structure": {"cell": {"a": 4.939, "b": 5.274, "c": 9.385, "alpha": 115.11, "beta": 93.16, "gamma": 89.97}, "sites": [["Ru", "1a", 0, 0, 0], ["Ru", "1a", 0.5002, 0.4994, 0.9987], ["Br", "1a", 0.1947, 0.7558, 0.4571], ["Br", "1a", 0.6493, 0.7415, 0.5401], ["F", "1a", 0.1207, 0.7952, 0.8028], ["F", "1a", 0.1712, 0.7247, 0.0684], ["F", "1a", 0.3441, 0.2248, 0.068], ["F", "1a", 0.3386, 0.2976, 0.8017], ["F", "1a", 0.6645, 0.7047, 0.1949], ["F", "1a", 0.6565, 0.7744, 0.93], ["F", "1a", 0.83, 0.2748, 0.9307], ["F", "1a", 0.8785, 0.2009, 0.1969]], "relaxed_in": "r²SCAN+rVV10", "starting_structure": "a calculated one from the Alexandria database"}, "ground_state": {"method": "r²SCAN+rVV10", "program": "dft", "energy_above_hull_meV_per_atom": 40, "magnetic_order": "ferrimagnetic", "kind_of_order_is_decided_in_this_method": false}, "notes_on_the_results": {"notes": ["The anisotropy is not settled, since second variation couldn't be solved, and self-consistent runs alone aren't made for an order of so low a symmetry. The finest k-mesh has 192 points, with a smearing of 0.1 eV.", "The remaining notes are on the crystal's structure and ground state.", "The magnetic order is undecided, since the lowest states are too close to rank with confidence. Its opposed Ru moments are equal, as in an antiferromagnet, and it counts as ferrimagnetic only because no symmetry relates their sites.", "The ground state leaves out spin–orbit coupling, which is strong on Ru, and can change or remove the moments, and with them the order and any gap."]}, "run_times": {"this_calculation": ["r²SCAN single point with force-theorem magnetic anisotropy, stopped by an error (12 atoms, 192 k-points, spin-polarised): 4.8 min on 16 vCPUs (Intel Xeon).", "r²SCAN single point (12 atoms, 192 k-points, spin-polarised): 61 s on 16 vCPUs (Intel Xeon).", "pymatgen, Ewald sums of magnetic dipoles: 2 s on 4 vCPUs (AMD EPYC).", "Together these used 93 vCPU-minutes."]}}